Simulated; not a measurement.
{"material": "amorphous Al₀.₈Ga₀.₂O₁.₅ on 4H-SiC", "family": "amorphous insulators on GaN and silicon carbide", "design": {"channel": "4H-SiC", "host": "Al", "guest": "Ga", "share": 0.2, "nitrogen": 0}, "what": "one cell of amorphous Al₀.₈Ga₀.₂O₁.₅", "formula": "Al40Ga10O75", "method": "Quenched from the melt with the learned potential PET-MAD, which also gave the vibrations, and relaxed with its cell in r²SCAN (our DFT code). The gap with vibrations is from one snapshot, so its difference from the gap at rest is noisy. A gap is at Γ. It passes over one filled level for every 20 anions, and up to as many empty ones that are spread over fewer than ten atoms. Our DFT code is version 0.2.0, and VASP is version 6.6.1, in our patched build r10. PET-MAD gives forces in two ways, as the gradient of its energy and by a quicker direct prediction, which needn't agree with it. This cell was quenched with the gradient, and the glasses in the method's own check against measurements with the direct forces. The optical permittivity is from r²SCAN in VASP.", "check_against_measurements": {"summary": "Barriers for holes were compared with 18 photoemission values from three groups, mostly of simple oxides on GaN. A change of insulator within one group's values was 0.63 eV off, against 1.03 eV for predicting no change, but among the metal oxides alone it was hardly better than predicting no change. Barriers for electrons failed the same check (1.6 eV off, no better than no change), and oxynitrides, the interface's own dipole and the other properties are unchecked.", "properties": {"barrier for holes": {"bar": "missed, with an error in a change of 0.63 eV, where 0.5 was allowed and predicting no change gives 1.03", "least_change_taken_as_resolved": "0.65 eV"}}, "failed": {"barrier for electrons": "an error in a change of 1.63 eV, against a bar of 0.50 and 1.60 for predicting no change"}}, "known_limit": "Against 12 measured cases on GaN and SiC, ten of this method's conduction edges were within about 0.8 eV, as often high as low. MgO's was about 3 eV too low, and that of an oxide of Al and Ti 1.5 eV too high. So a change in the barrier for electrons between insulators was no better than predicting none.", "caveats": ["By our own rule, a cell is partly crystallised if its cations' strongest Bragg peak is over half a perfect crystal's. Glassy ones have 0.15 to 0.4 of it, and some lie between.", "The hybrid's gaps of these glasses can miss those of real films by about 2 eV either way. Silica's is 9.9 eV against a measured 8.9 (Afanas'ev and Stesmans, 2000), and MgO's barriers on GaN are 2.3 eV for holes and 0.1 for electrons, against a measured 1.2 and 2.8 (Supardan and colleagues, 2019)."], "quench_ps": 14.4, "partly_crystallised": false, "density_g_cm3": 3.374, "optical_permittivity_zz": 2.802, "gap_ev": {"r2scan": 3.648, "hse06": 4.798, "dielectric_dependent_pbe0": 6.632, "dielectric_dependent_pbe0_with_vibrations": 6.411}, "cations": {"Al": {"anions_around": 4.475, "median_bond_angstrom": 1.788}, "Ga": {"anions_around": 4.6, "median_bond_angstrom": 1.901}}, "largest_force_left_ev_angstrom": 0.021, "structure_from_learned_potential": {"lattice_angstrom": [[11.434, 0.0, 0.0], [0.0, 11.434, 0.0], [0.0, 0.0, 11.434]], "sites_fractional": [["O", 0.8211, 0.7901, 0.3747], ["O", 0.2093, 0.4307, 0.0447], ["O", 0.1476, 0.3657, 0.2756], ["O", 0.4819, 0.0673, 0.7264], ["Al", 0.9731, 0.8743, 0.8209], ["O", 0.2501, 0.8513, 0.0665], ["Al", 0.437, 0.2068, 0.1079], ["O", 0.1633, 0.1584, 0.3908], ["Al", 0.6253, 0.8264, 0.921], ["O", 0.3188, 0.8133, 0.8037], ["O", 0.1369, 0.3224, 0.6131], ["O", 0.0841, 0.0076, 0.212], ["Al", 0.6269, 0.5454, 0.8467], ["O", 0.7483, 0.5, 0.4508], ["Al", 0.8164, 0.7718, 0.5216], ["O", 0.8386, 0.2915, 0.8837], ["Al", 0.6412, 0.5229, 0.3359], ["Al", 0.0653, 0.6107, 0.8731], ["Al", 0.3718, 0.6447, 0.3086], ["Al", 0.4056, 0.0956, 0.584], ["Ga", 0.8108, 0.0567, 0.8902], ["Ga", 0.0875, 0.3725, 0.9683], ["Al", 0.2357, 0.24, 0.2765], ["Al", 0.129, 0.1719, 0.5517], ["O", 0.182, 0.2695, 0.8637], ["Al", 0.4675, 0.3758, 0.2877], ["Ga", 0.195, 0.9273, 0.9242], ["O", 0.0356, 0.7766, 0.2327], ["Al", 0.1689, 0.5198, 0.2833], ["O", 0.9721, 0.1615, 0.5679], ["O", 0.4354, 0.2068, 0.9538], ["Al", 0.2475, 0.2931, 0.7172], ["O", 0.3392, 0.9368, 0.5942], ["O", 0.8842, 0.113, 0.0224], ["Ga", 0.5368, 0.2006, 0.8339], ["O", 0.1503, 0.768, 0.5865], ["Al", 0.842, 0.3712, 0.4754], ["Al", 0.3917, 0.783, 0.0588], ["O", 0.6706, 0.7276, 0.5695], ["O", 0.5259, 0.2017, 0.5556], ["O", 0.4084, 0.7594, 0.431], ["O", 0.125, 0.0028, 0.5511], ["Al", 0.9177, 0.8739, 0.2996], ["Al", 0.6308, 0.0035, 0.7164], ["O", 0.37, 0.2763, 0.331], ["O", 0.7395, 0.5215, 0.7435], ["O", 0.2414, 0.5902, 0.4059], ["O", 0.9915, 0.7186, 0.7903], ["O", 0.1177, 0.0569, 0.9919], ["O", 0.213, 0.5848, 0.8504], ["O", 0.117, 0.9164, 0.7817], ["Al", 0.6666, 0.1451, 0.5078], ["Ga", 0.1665, 0.8682, 0.201], ["O", 0.7272, 0.282, 0.5397], ["O", 0.5681, 0.4833, 0.5858], ["O", 0.5953, 0.3288, 0.7664], ["O", 0.273, 0.1619, 0.6319], ["O", 0.8703, 0.9335, 0.1672], ["O", 0.4432, 0.7504, 0.2001], ["Ga", 0.9507, 0.006, 0.5745], ["O", 0.6697, 0.1276, 0.3546], ["Al", 0.9878, 0.381, 0.2696], ["Al", 0.5417, 0.0436, 0.3156], ["Ga", 0.5702, 0.7729, 0.4553], ["O", 0.3412, 0.6196, 0.6465], ["Al", 0.2221, 0.6336, 0.5545], ["O", 0.6695, 0.1005, 0.8317], ["O", 0.3683, 0.655, 0.9822], ["Al", 0.0388, 0.4298, 0.5743], ["O", 0.7278, 0.2789, 0.1203], ["O", 0.9728, 0.8811, 0.9791], ["O", 0.2639, 0.604, 0.1927], ["O", 0.0185, 0.5362, 0.2362], ["O", 0.9955, 0.4713, 0.8673], ["O", 0.5811, 0.8725, 0.7772], ["O", 0.3138, 0.0286, 0.8892], ["Ga", 0.8587, 0.4107, 0.7846], ["O", 0.865, 0.6767, 0.0702], ["Al", 0.7267, 0.5695, 0.5917], ["Al", 0.9924, 0.0125, 0.0792], ["Al", 0.1102, 0.0145, 0.377], ["Al", 0.8301, 0.8349, 0.0572], ["O", 0.0947, 0.6457, 0.0232], ["O", 0.6223, 0.6764, 0.3394], ["O", 0.6182, 0.3607, 0.3196], ["Al", 0.5941, 0.3313, 0.6138], ["Al", 0.2416, 0.5769, 0.0292], ["O", 0.8543, 0.3053, 0.3204], ["Al", 0.999, 0.6543, 0.1421], ["O", 0.99, 0.4149, 0.4312], ["O", 0.6828, 0.5291, 0.182], ["Al", 0.3495, 0.9033, 0.4435], ["O", 0.51, 0.0982, 0.1813], ["O", 0.8718, 0.6412, 0.5826], ["O", 0.2275, 0.9055, 0.349], ["Al", 0.5937, 0.781, 0.2318], ["Al", 0.1988, 0.901, 0.6498], ["O", 0.6733, 0.4776, 0.9766], ["Al", 0.0064, 0.7023, 0.6327], ["O", 0.8892, 0.9923, 0.7682], ["O", 0.9782, 0.333, 0.0974], ["Ga", 0.4283, 0.9308, 0.827], ["O", 0.6675, 0.6799, 0.9158], ["O", 0.4343, 0.034, 0.4302], ["Ga", 0.2491, 0.1594, 0.967], ["O", 0.4911, 0.3532, 0.1333], ["Al", 0.7175, 0.6213, 0.0569], ["O", 0.4843, 0.5741, 0.801], ["O", 0.9636, 0.9765, 0.4026], ["O", 0.6792, 0.7735, 0.1092], ["Al", 0.8568, 0.2646, 0.0307], ["O", 0.4882, 0.8703, 0.9788], ["O", 0.9246, 0.8481, 0.6041], ["Al", 0.4389, 0.5037, 0.6706], ["Al", 0.7191, 0.252, 0.2755], ["O", 0.8989, 0.4019, 0.6297], ["O", 0.4684, 0.5232, 0.3256], ["O", 0.6957, 0.016, 0.5811], ["Al", 0.3449, 0.6581, 0.8167], ["O", 0.3696, 0.3745, 0.6962], ["O", 0.2809, 0.1928, 0.1286], ["O", 0.0927, 0.5668, 0.6105], ["O", 0.5873, 0.8957, 0.3341], ["O", 0.7515, 0.909, 0.9466], ["Al", 0.6339, 0.4027, 0.1023]]}, "structure_after_r2scan": {"lattice_angstrom": [[11.181, 0.011, 0.246], [0.011, 11.764, 0.171], [0.246, 0.171, 11.144]], "sites_fractional": [["O", 0.7798, 0.8274, 0.4159], ["O", 0.2214, 0.4338, 0.0396], ["O", 0.1559, 0.3675, 0.2777], ["O", 0.4897, 0.0565, 0.7283], ["Al", 0.9402, 0.8709, 0.8181], ["O", 0.2368, 0.8536, 0.0718], ["Al", 0.4356, 0.2158, 0.1086], ["O", 0.1629, 0.1517, 0.3933], ["Al", 0.636, 0.817, 0.9146], ["O", 0.3232, 0.8062, 0.7772], ["O", 0.1429, 0.3205, 0.6119], ["O", 0.068, 0.001, 0.2246], ["Al", 0.6208, 0.5409, 0.844], ["O", 0.7566, 0.5061, 0.4381], ["Al", 0.7996, 0.782, 0.5624], ["O", 0.8528, 0.2803, 0.8829], ["Al", 0.6422, 0.5284, 0.3288], ["Al", 0.0589, 0.6078, 0.882], ["Al", 0.3736, 0.6487, 0.308], ["Al", 0.4082, 0.0852, 0.5805], ["Ga", 0.8367, 0.1218, 0.8659], ["Ga", 0.1038, 0.3724, 0.964], ["Al", 0.2372, 0.2398, 0.2811], ["Al", 0.1275, 0.1691, 0.5573], ["O", 0.1946, 0.27, 0.8606], ["Al", 0.4659, 0.3844, 0.2835], ["Ga", 0.1604, 0.9329, 0.9348], ["O", 0.0158, 0.7747, 0.2526], ["Al", 0.1714, 0.5176, 0.2882], ["O", 0.9683, 0.1685, 0.5656], ["O", 0.4271, 0.1976, 0.9515], ["Al", 0.2602, 0.2888, 0.7074], ["O", 0.3361, 0.9389, 0.5903], ["O", 0.876, 0.1143, 0.0304], ["Ga", 0.5408, 0.1851, 0.8345], ["O", 0.1414, 0.7651, 0.5897], ["Al", 0.8437, 0.3749, 0.4763], ["Al", 0.3796, 0.7877, 0.0499], ["O", 0.6538, 0.7134, 0.5764], ["O", 0.5278, 0.191, 0.5548], ["O", 0.4226, 0.7626, 0.4237], ["O", 0.1164, 0.0024, 0.566], ["Al", 0.8947, 0.8813, 0.317], ["Al", 0.6458, 0.0015, 0.7271], ["O", 0.3737, 0.2791, 0.3302], ["O", 0.7372, 0.5223, 0.7373], ["O", 0.2394, 0.5941, 0.4068], ["O", 0.9769, 0.7084, 0.8036], ["O", 0.1087, 0.0718, 0.9992], ["O", 0.2091, 0.5829, 0.8474], ["O", 0.1029, 0.8969, 0.7898], ["Al", 0.6776, 0.1497, 0.5109], ["Ga", 0.1528, 0.8657, 0.2143], ["O", 0.721, 0.289, 0.5326], ["O", 0.5735, 0.4796, 0.5786], ["O", 0.6041, 0.31, 0.7644], ["O", 0.2767, 0.1583, 0.631], ["O", 0.8517, 0.9273, 0.1738], ["O", 0.4361, 0.7506, 0.19], ["Ga", 0.9337, 0.0177, 0.5944], ["O", 0.6803, 0.1295, 0.3544], ["Al", 0.9949, 0.3815, 0.268], ["Al", 0.5549, 0.0483, 0.3053], ["Ga", 0.6006, 0.7799, 0.4355], ["O", 0.3391, 0.6145, 0.6393], ["Al", 0.215, 0.6352, 0.5561], ["O", 0.6764, 0.0893, 0.8493], ["O", 0.3635, 0.6648, 0.9722], ["Al", 0.042, 0.4268, 0.578], ["O", 0.7334, 0.2856, 0.1229], ["O", 0.9873, 0.8878, 0.994], ["O", 0.2684, 0.5994, 0.1912], ["O", 0.0204, 0.5339, 0.2382], ["O", 0.9907, 0.4687, 0.8771], ["O", 0.5959, 0.8674, 0.7684], ["O", 0.3005, 0.0131, 0.8858], ["Ga", 0.8521, 0.4167, 0.7924], ["O", 0.8653, 0.679, 0.0767], ["Al", 0.7231, 0.5675, 0.582], ["Al", 0.9816, 0.0156, 0.0903], ["Al", 0.1044, 0.0108, 0.3925], ["Al", 0.8382, 0.8336, 0.0528], ["O", 0.0951, 0.6462, 0.0301], ["O", 0.6332, 0.6817, 0.3142], ["O", 0.6179, 0.3686, 0.3161], ["Al", 0.5732, 0.3267, 0.6118], ["Al", 0.243, 0.5781, 0.0284], ["O", 0.8596, 0.3097, 0.321], ["Al", 0.9967, 0.6574, 0.1547], ["O", 0.9961, 0.4168, 0.4326], ["O", 0.6799, 0.5296, 0.1683], ["Al", 0.3587, 0.9003, 0.4386], ["O", 0.5239, 0.1161, 0.1747], ["O", 0.8698, 0.6502, 0.5781], ["O", 0.2252, 0.9049, 0.356], ["Al", 0.585, 0.7875, 0.2106], ["Al", 0.1966, 0.8912, 0.6588], ["O", 0.6941, 0.467, 0.9604], ["Al", 0.0002, 0.6959, 0.6453], ["O", 0.9113, 0.0228, 0.7716], ["O", 0.9908, 0.3299, 0.0996], ["Ga", 0.4238, 0.9209, 0.8191], ["O", 0.6477, 0.6675, 0.9155], ["O", 0.4442, 0.0302, 0.4246], ["Ga", 0.2543, 0.1498, 0.9655], ["O", 0.4914, 0.3595, 0.1235], ["Al", 0.7217, 0.6236, 0.0475], ["O", 0.4756, 0.5584, 0.7982], ["O", 0.9536, 0.9691, 0.4235], ["O", 0.6774, 0.7843, 0.0841], ["Al", 0.8684, 0.2626, 0.0418], ["O", 0.489, 0.8691, 0.9697], ["O", 0.9041, 0.8523, 0.6482], ["Al", 0.4387, 0.5042, 0.6594], ["Al", 0.7208, 0.2606, 0.2817], ["O", 0.8964, 0.3992, 0.6343], ["O", 0.4702, 0.5276, 0.3242], ["O", 0.7276, 0.032, 0.5938], ["Al", 0.3426, 0.6575, 0.8072], ["O", 0.3908, 0.3641, 0.6675], ["O", 0.2783, 0.1915, 0.1327], ["O", 0.0869, 0.5626, 0.6175], ["O", 0.5885, 0.9015, 0.3054], ["O", 0.7918, 0.8589, 0.9026], ["Al", 0.6405, 0.4036, 0.0947]]}, "run_times": ["r²SCAN and HSE06 on the channel's crystal in our DFT code (8 atoms): 8 s on 16 vCPUs (Intel Xeon).", "melt and quench of the insulator on the channel with PET-MAD, 10 runs (295 atoms): 849 to 2,560 s each on 16 vCPUs (AMD EPYC, Intel Xeon).", "r²SCAN relaxation of the stack in our DFT code, 10 runs (391 atoms): 155 to 551 s each on 16 vCPUs (AMD EPYC, Intel Xeon).", "melt, quench and vibrations of the glass with PET-MAD, on its energy's gradient, 6 runs (125 atoms): 4,374 to 4,922 s each on 4 vCPUs (AMD EPYC).", "r²SCAN relaxation of the glass in our DFT code, 6 runs (125 atoms): 120 to 239 s each on 16 vCPUs (AMD EPYC, Intel Xeon).", "levels of the glass in our DFT code, once with HSE06 and twice with dielectric-dependent PBE0, 6 runs (125 atoms): 197 to 391 s each on 16 vCPUs (AMD EPYC, Intel Xeon)."]}